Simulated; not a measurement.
{"formula": "La6FeNi2", "space_group": "P2_1/c", "property": "electric field gradients and quadrupole couplings", "method": {"name": "r²SCAN", "program": "our DFT code", "known_error": "In our tests on 74 crystals, none a known magnet or with a U, 83 quadrupole couplings lay typically 10% from the measured ones, but small ones can be far off, and in four salts with nearly degenerate d orbitals Fe's Mössbauer splittings were mostly 1.6 to 3 times too large."}, "notes": ["The gradients are for atoms at rest. Vzz is the tensor's principal value of largest size. A coupling is the size of eQVzz/h, for the isotope's tabulated quadrupole moment Q (Stone, IAEA, INDC(NDS)-0833, 2021). A site's number counts its element's sites in the structure's order.", "The gradient at Ni is less sure than the known error says. In our repeats of gradients over 0.3 × 10²¹ V/m² that passed our other checks, our DFT code's and VASP's sizes differed by over a quarter at 17 of 48 sites of Ni and 12 of 44 of Ir, against 4% of all others.", "The gradients are those of the magnetic state, whose order, uneven filling of the orbitals or slight distortion can give a site a gradient or an asymmetry that the structure's symmetry forbids. Where it makes a site's atoms differ, the largest is given. An NQR line leaves out the hyperfine field of that order, which would split it.", "The remaining notes are on the crystal's structure and ground state.", "r²SCAN puts the magnetic metals Cr, Fe and Co too low in energy beside many of their compounds, so one that has been made can seem unstable, most of all where that element is among its competing phases."], "caution": "Some of these results are doubtful; see the notes after them.", "structure": {"cell": {"a": 6.752, "b": 7.306, "c": 12.231, "beta": 120.82}, "sites": [["La", "4e", 0.0919, 0.06, 0.2482], ["La", "4e", 0.2562, 0.6849, 0.0812], ["La", "4e", 0.3795, 0.1725, 0.0681], ["Fe", "2a", 0, 0, 0], ["Ni", "4e", 0.319, 0.1079, 0.7705]], "relaxed_in": "r²SCAN", "starting_structure": "a calculated one from the Alexandria database"}, "values": {"sites": {"La1": {"Vzz_1e21_V_per_m2": -4.88, "asymmetry": 0.36, "Vzz_axis": "at 36° to its shortest bond (to Ni)", "isotope": "139La", "quadrupole_coupling_size_MHz": 24.3, "highest_NQR_line_MHz": 5.14}, "La2": {"Vzz_1e21_V_per_m2": 4.18, "asymmetry": 0.2, "Vzz_axis": "at 36° to its shortest bond (to Fe)", "isotope": "139La", "quadrupole_coupling_size_MHz": 20.8, "highest_NQR_line_MHz": 4.44}, "La3": {"Vzz_1e21_V_per_m2": -7.23, "asymmetry": 0.99, "isotope": "139La", "quadrupole_coupling_size_MHz": 36.0, "highest_NQR_line_MHz": 6.9}, "Fe": {"Vzz_1e21_V_per_m2": -3.15, "asymmetry": 0.82}, "Ni": {"Vzz_1e21_V_per_m2": -5.16, "asymmetry": 0.56, "isotope": "61Ni", "quadrupole_coupling_size_MHz": 20.2, "highest_NQR_line_MHz": 10.6}}}, "ground_state": {"method": "r²SCAN", "program": "our DFT code", "energy_above_hull_meV_per_atom": 138, "magnetic_order": "antiferromagnetic", "kind_of_order_is_decided_in_this_method": false}, "notes_on_the_results": {"notes": ["At Fe and Ni, a coarser mesh of k-points may change the gradient by up to a quarter, or by 0.04 × 10²¹ V/m² where it is small.", "Where the asymmetry is near 1, Vzz's sign and axis say little.", "The remaining notes are on the crystal's structure and ground state.", "The magnetic order is undecided, since the lowest states are too close to rank with confidence. DFT often gives a metal weak moments that the real one lacks, so this one's may not be real."]}, "run_times": {"this_property": ["Our DFT code, r²SCAN single point with electric field gradients, 3 runs (18 atoms, spin-polarised): from 13 min to 39 min (both of those: 360 k-points) on 32 vCPUs (Intel Xeon), summing to 80 min."]}}